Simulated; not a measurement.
{"formula": "Sr2YNi9", "space_group": "R-3m", "property": "orbital make-up of the electronic states", "method": {"name": "r²SCAN, with Löwdin's projections of the states", "program": "our DFT code", "known_error": "In our tests on 61 crystals, our DFT code and VASP agreed within 0.05 eV on a centre and 1 point on a share nine times in ten, but another choice of orbitals often changes a share by 10 to 60% of itself, and typically moves a centre by 0.1 eV, or by 0.3 for an early metal's d and 0.7 for a metal's p."}, "notes": ["Our DFT code projects the states on free atoms' orbitals, made orthogonal by Löwdin's method, and our own script averages over energy, so counts and shares are approximate.", "A shell's centre is the mean energy of the middle 80% of its filled states, over all its element's atoms, and its marks are the means around their 10% and 90% points. Its count includes its share of the bonds, so a formally empty shell has one too.", "Energies are from the Fermi level, and states are counted down to −12 eV, or −17 for Y 4d. A shell may have gaps between its marks, so its centre is a mean and needn't be a level. Weight in a distant band can pull a mark far out, and the centre too.", "Densities of states are of both spins, and are converged to about 5%, except beside narrow peaks and in dips. Those at the Fermi level are averaged over about 0.1 eV, so beside a steep edge they take in its tail.", "The rest of the states lies in shells that aren't named, such as most elements' outer s, or in no orbital, as between the atoms. Most metals' empty p shells aren't projected on, so their neighbours' counts and shares take in part of that weight.", "The empty d shell of Sr is projected on for the shares, and not for the counts.", "The d shells of Sr and Y are wide enough to take in part of the neighbours' states, so their weight in the filled states and at the Fermi level can be too high.", "The remaining notes are on the crystal's structure and ground state.", "r²SCAN can give a metal moments that are too large, or that the real one lacks, and can choose the wrong order."], "caution": "The crystal's structure or ground state is in some doubt; see the notes after the results.", "values": {"filled_shells": {"Y 4d": {"electrons_per_atom": 2.2, "centre_eV": -2.83, "lower_mark_eV": -4.9, "upper_mark_eV": -0.8}, "Ni 3d": {"electrons_per_atom": 8.9, "centre_eV": -1.8, "lower_mark_eV": -3.3, "upper_mark_eV": -0.6}}, "states_at_the_fermi_level_per_eV_per_atom": 0.62, "mean_states_per_eV_per_atom_in_ranges_from_the_fermi_level": {"−1.5 to 0 eV": 2.02, "−0.3 to 0 eV": 0.75, "0 to 0.3 eV": 0.63, "0 to 1.5 eV": 0.57}, "shares_at_the_fermi_level_percent": {"Ni 3d": 76, "Sr 4d": 6, "Y 4d": 3, "the rest": 14}, "states_at_the_fermi_level_per_eV_per_atom_of_its_element": {"Sr 4d": 0.23, "Y 4d": 0.25, "Ni 3d": 0.63}}, "structure": {"cell": {"a": 4.985, "c": 24.922}, "sites": [["Sr", "6c", 0, 0, 0.1403], ["Y", "3a", 0, 0, 0], ["Ni", "3b", 0, 0, 0.5], ["Ni", "6c", 0, 0, 0.3322], ["Ni", "18h", 0.1648, 0.8352, 0.4102]], "relaxed_in": "r²SCAN", "starting_structure": "a calculated one from the Alexandria database"}, "ground_state": {"method": "r²SCAN", "program": "our DFT code", "energy_above_hull_meV_per_atom": 84, "magnetic_order": "ferromagnetic", "kind_of_order_is_decided_in_this_method": false}, "notes_on_the_results": {"notes": ["Within 1.5 eV of the Fermi level the density of states, per eV and atom and averaged over about 0.1 eV, is highest (3.29) at −1.15 eV. It stays above half of that from −2.78 to −0.53 eV, which reaches beyond those 1.5 eV. Within 1.5 eV of the Fermi level it is lowest (0.41) at +0.75 eV.", "The remaining notes are on the crystal's structure and ground state.", "The magnetic order is undecided, since the lowest states are too close to rank with confidence."]}, "run_times": {"this_property": ["Our DFT code, r²SCAN single point with density of states, 2 runs (12 atoms, 8×8×8 k-mesh, 16×16×16 k-mesh for the density of states, spin-polarised): 58 to 61 s each on 16 vCPUs (AMD EPYC).", "Of these, the runs added for the analysis of the shells (methods run: r²SCAN) used 15 vCPU-minutes.", "Of these, the runs added for the analysis of the Fermi level (methods run: r²SCAN) used 16 vCPU-minutes.", "A calculation may also rest on runs that weren't added for it."]}}